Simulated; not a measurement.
{"formula": "BaPdGe3", "space_group": "I4mm", "property": "vacancy", "of": {"defect": "Pd vacancy", "charge": 0}, "method": {"name": "r²SCAN supercell, relaxed in a fixed cell", "program": "dft", "known_error": "In 25 pure metals the vacancy's energy was 0.3 eV from the measured one on average and up to 1.1 eV off; no alloy or metallic compound was checked, and of magnetic compounds only two oxides, whose O vacancies were 0.3 and 0.9 eV too high."}, "notes": ["It is in a supercell of 50 atoms that repeats every 10.2 Å.", "In the compound the chemical potential of Pd is at most its element's, and wherever it is lower, the vacancy costs less by as much."], "values": {"formation_energy_with_its_atom_put_in_its_element_eV": 2.18, "the_same_with_no_atom_moved_eV": 2.29, "element_as": "fcc Pd (space group Fm-3m, ferromagnetic in r²SCAN, unlike the real metal; the moments lower that metal by about 10 meV per Pd atom)", "change_of_net_moment_muB": 0.0}, "structure": {"cell": {"a": 4.574, "c": 10.424}, "sites": [["Ba", "2a", 0, 0, 0], ["Pd", "2a", 0, 0, 0.3529], ["Ge", "2a", 0, 0, 0.6038], ["Ge", "4b", 0, 0.5, 0.2465]], "relaxed_in": "r²SCAN", "starting_structure": "a calculated one from the Materials Project"}, "ground_state": {"method": "r²SCAN", "program": "dft", "energy_above_hull_meV_per_atom": 0, "magnetic_order": "none"}, "notes_on_the_results": {"notes": ["Relaxing moves the nearest atoms: 5 Ge by between 0.04 Å inwards and 0.23 Å outwards.", "A learned potential (PET-OMat) gave DFT its first guess, and found no other low minimum by pushing the atoms around this vacancy."]}, "run_times": {"this_property": ["The learned potential PET-OMat, relaxations of a supercell with a vacancy (49 atoms, 1 defect position): 19 s on 16 vCPUs (AMD EPYC).", "r²SCAN relaxation in a fixed cell, 2 runs (3×3×3 k-mesh, 4 steps): 1.7 min (50 atoms) and 1.7 min (49 atoms) on 16 vCPUs.", "r²SCAN single point, 5 runs: from 40 s (5 atoms, 1,500 k-points) to 5.3 min (49 atoms, 150 k-points) on 16 vCPUs, summing to 11 min.", "r²SCAN single point (5 atoms, 270 k-points): 25 s on 4 vCPUs (Intel Xeon).", "Together these used 4.1 vCPU-hours.", "Its runs, timed or not, include those on the perfect crystal, but not any shared ones behind its element's energy."]}}